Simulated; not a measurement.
{"subject": "Segregation of P in place of Si to the coincidence interface of B20 CoSi(001) with Ti-terminated TiN(111)", "series": ["Guests in place of Si at the coincidence interface of B20 CoSi(001) with Ti-terminated TiN(111), in which the guest changes", "P in place of Si at the interfaces of CoSi (B20), in which the other material or the faces that meet changes"], "method": "Plane-wave PAW r²SCAN, at a cutoff of 510 eV, with no spin–orbit coupling, zero-point energy or entropy. The periodic cell has 249 sites and one guest for every 1.15 nm² of the interface, 8.8 Å from its images. Its size is fixed, and its second interface, whose atoms are held, is 13.7 Å away across the CoSi. The learned potential PET-MAD proposed forms at the interface from 78 starts. r²SCAN relaxed 8 of those forms, mostly the likeliest to be lowest. The perfect crystal, in a cell of 128 sites, was searched likewise. Throughout, the perfect crystal included, the guest replaces one Si atom. It may prefer another sort of site, which isn't compared here. A guest beside a vacancy wasn't tried, and a large one may lie lower there. Nor was it tried on the sites of the TiN or inside that, where it may lie lower. Relaxations ran to 0.015 eV/Å, looser than the program's default, on 3 k-points with a Gaussian smearing of 0.25 eV. Each energy is a single point on 22 k-points, at a smearing of 0.15 eV, with a search for lower electronic states, extrapolated to no smearing. In those the program solves a few k-points and interpolates to the rest, which isn't its default, and the search's trials take a coarser mesh. The other cells' meshes are about as dense. The other methods are such single points on r²SCAN's lowest structures, scaled to their own volume of CoSi: PBEsol (480 eV, lengths × 1.0007) and RPBE (480 eV, lengths × 1.0174). Neighbours are an element's atoms up to 1.25 times as far as its nearest. A segregation energy is a form's energy less that of the guest's lowest form in the perfect crystal, so a negative one means that the interface binds it. Whether the guest would dissolve or precipitate isn't tested.", "known_errors": "In our tests on 6 cases at interfaces, twice the area moved the lowest segregation energy by 0.04 eV on average (8% of the mean size, and at most 0.11 eV), and the change in the work of separation by 0.07 eV on average (8% of the mean size, and at most 0.18 eV). Harder searches on other potentials found a form over 0.05 eV lower, in the bulk or at the interface, in none of 20 random cases, and on the faces in 4 of 20. None of those tests had a compound wire or SiO2. ", "lab_check": "Too few measurements could be compared to pass or fail our segregation energies at interfaces. Against the only one, a loosely measured enthalpy at Al's interface with Al₂O₃, r²SCAN bound the guest too weakly, by 57% of the measured size.", "clean_interface": {"method": "r²SCAN", "surface_cells_of_wire_and_partner": [6, 15], "angle_between_their_shortest_lattice_vectors_deg": 0.0, "wire_strain_percent": 0, "partner_principal_strains_percent": [1.5, -2.4], "wire_thickness_A": 13.7, "partner_thickness_A": 9.4, "wire_atoms_in_a_full_layer": 24, "wire_atoms_added_at_the_interface": 0, "wires_outer_layers": [{"atoms": 24, "spacing_from_the_partners_first_layer_A": 2.4}], "pairs_across_the_interface": {"Co-N": {"shortest_A": 3.25}, "Co-Ti": {"shortest_A": 2.31, "within_3.43_A": {"pairs_per_nm2": 25.2, "mean_A": 2.88}}, "Si-N": {"shortest_A": 3.25}, "Si-Ti": {"shortest_A": 2.39, "within_3.25_A": {"pairs_per_nm2": 22.6, "mean_A": 2.79}}}, "work_of_separation_J_m2": 3.92, "work_of_parting_one_layer_within_the_wire_J_m2": 3.14, "doubts": ["Some of these results are doubtful; see the notes after them."], "found_by": "learned potentials' searches over translations and the number of the wire's formula units, with the lowest forms relaxed in r²SCAN. The orientation and termination were chosen, and the interface was kept sharp.", "notes_on_the_results": {"doubts": ["It has an electronic state 0.20 eV a cell below the one in which it was relaxed."]}}, "doubts": ["Some of these results are doubtful; see the notes after them."], "in_the_perfect_crystal": [{"form": "in place of Si", "r²SCAN": {"site_without_the_guest": {"neighbours": "7 Co at a mean 2.35 Å and 6 Si at a mean 2.71 Å", "Voronoi_volume_A3": 10.6}, "guest_to_neighbours_A": {"Co": [2.25, 2.26, 2.26, 2.26, 2.37, 2.37, 2.37], "Si": [2.75, 2.75, 2.75, 2.75, 2.75, 2.75]}, "guest_Voronoi_volume_A3": 10.3, "largest_move_of_the_host_A": 0.06, "guest_Bader_charge_e": -0.39}}], "at_the_interface": [{"form": "in place of Si, 1.2 Å from the plane", "such_places_per_nm2": 0.87, "r²SCAN": {"site_without_the_guest": {"neighbours": "5 Co at a mean 2.30 Å, 1 Ti at a mean 2.39 Å and 3 Si at a mean 2.56 Å", "Voronoi_volume_A3": 11.6}, "guest_to_neighbours_A": {"Co": [2.2, 2.21, 2.21, 2.23, 2.43], "Ti": [2.31], "Si": [2.53, 2.6, 2.66]}, "guest_Voronoi_volume_A3": 11.3, "largest_move_of_the_host_A": 0.09, "guest_Bader_charge_e": -0.69, "segregation_energy_eV": -0.94}}, {"form": "in place of Si, 1.2 Å from the plane", "such_places_per_nm2": 0.87, "r²SCAN": {"site_without_the_guest": {"neighbours": "5 Co at a mean 2.30 Å, 2 Ti at a mean 2.58 Å and 3 Si at a mean 2.58 Å", "Voronoi_volume_A3": 11.1}, "guest_to_neighbours_A": {"Co": [2.21, 2.24, 2.25, 2.26, 2.35], "Ti": [2.44, 2.59], "Si": [2.6, 2.63, 2.69]}, "guest_Voronoi_volume_A3": 10.8, "largest_move_of_the_host_A": 0.06, "guest_Bader_charge_e": -0.84, "segregation_energy_eV": -0.81}}, {"form": "in place of Si, 1.0 Å from the plane", "such_places_per_nm2": 0.87, "r²SCAN": {"site_without_the_guest": {"neighbours": "5 Co at a mean 2.35 Å, 3 Ti at a mean 2.64 Å and 3 Si at a mean 2.67 Å", "Voronoi_volume_A3": 11.6}, "guest_to_neighbours_A": {"Co": [2.2, 2.26, 2.28, 2.39, 2.49], "Ti": [2.49, 2.62, 2.65], "Si": [2.62, 2.77, 2.89]}, "guest_Voronoi_volume_A3": 11.4, "largest_move_of_the_host_A": 0.07, "guest_Bader_charge_e": -0.94, "segregation_energy_eV": -0.68}}, {"form": "in place of Si, 1.1 Å from the plane", "such_places_per_nm2": 0.87, "r²SCAN": {"site_without_the_guest": {"neighbours": "5 Co at a mean 2.34 Å, 2 Ti at a mean 2.62 Å and 3 Si at a mean 2.64 Å", "Voronoi_volume_A3": 11.9}, "guest_to_neighbours_A": {"Co": [2.24, 2.24, 2.27, 2.31, 2.46], "Ti": [2.4, 2.76], "Si": [2.62, 2.75, 2.78]}, "guest_Voronoi_volume_A3": 11.7, "largest_move_of_the_host_A": 0.08, "guest_Bader_charge_e": -0.82, "segregation_energy_eV": -0.64}}, {"form": "in place of Si, 1.0 Å from the plane", "such_places_per_nm2": 0.87, "r²SCAN": {"site_without_the_guest": {"neighbours": "5 Co at a mean 2.36 Å, 3 Ti at a mean 2.66 Å and 3 Si at a mean 2.67 Å", "Voronoi_volume_A3": 11.8}, "guest_to_neighbours_A": {"Co": [2.22, 2.28, 2.33, 2.36, 2.41], "Ti": [2.51, 2.57, 2.77], "Si": [2.7, 2.72, 2.79]}, "guest_Voronoi_volume_A3": 11.5, "largest_move_of_the_host_A": 0.06, "guest_Bader_charge_e": -0.86, "segregation_energy_eV": -0.62}}, {"form": "in place of Si, 1.0 Å from the plane", "such_places_per_nm2": 0.87, "r²SCAN": {"site_without_the_guest": {"neighbours": "5 Co at a mean 2.38 Å, 3 Ti at a mean 2.69 Å and 3 Si at a mean 2.63 Å", "Voronoi_volume_A3": 11.9}, "guest_to_neighbours_A": {"Co": [2.24, 2.32, 2.32, 2.36, 2.45], "Ti": [2.42, 2.66, 2.91], "Si": [2.64, 2.68, 2.81]}, "guest_Voronoi_volume_A3": 11.6, "largest_move_of_the_host_A": 0.11, "guest_Bader_charge_e": -0.91, "segregation_energy_eV": -0.59}}, {"form": "in place of Si, 1.4 Å from the plane (the roomiest site)", "such_places_per_nm2": 0.87, "r²SCAN": {"site_without_the_guest": {"neighbours": "6 Co at a mean 2.47 Å, 5 Si at a mean 2.83 Å and 3 Ti at a mean 2.99 Å", "Voronoi_volume_A3": 12.6}, "guest_off_that_site_A": 0.4, "guest_to_neighbours_A": {"Co": [2.27, 2.29, 2.31, 2.51], "Ti": [2.5, 2.62, 2.95], "Si": [2.51, 2.69]}, "guest_Voronoi_volume_A3": 12.7, "largest_move_of_the_host_A": 0.07, "guest_Bader_charge_e": -0.86, "segregation_energy_eV": -0.44}}, {"form": "in place of Si, 3.3 Å from the plane (the tightest site)", "such_places_per_nm2": 0.87, "r²SCAN": {"site_without_the_guest": {"neighbours": "7 Co at a mean 2.33 Å and 6 Si at a mean 2.74 Å", "Voronoi_volume_A3": 10.4}, "guest_to_neighbours_A": {"Co": [2.18, 2.2, 2.21, 2.22, 2.34, 2.42, 2.46], "Si": [2.6, 2.71, 2.73, 2.8, 2.81, 3.06]}, "guest_Voronoi_volume_A3": 10.2, "largest_move_of_the_host_A": 0.12, "guest_Bader_charge_e": -0.37, "segregation_energy_eV": -0.19}}], "lowest_form": {"segregation_energy_eV": {"r²SCAN": -0.94, "PBEsol": -0.87, "RPBE": -0.87}, "agreement": "The methods agree on the sign. In r²SCAN, PBEsol and RPBE the interface binds the guest. They span 0.07 eV, or 7% of the largest."}, "structure": {"about": "The lowest form at the interface, relaxed in r²SCAN, in Å, from the guest outwards. The interface is normal to z.", "cell": [[8.764, 0.0, 0.0], [-4.382, 13.147, 0.0], [-0.73, 0.115, 23.059]], "atoms": "P 0.00 0.00 0.00; Co -2.05 0.01 -0.82; Co 0.90 -2.01 0.14; Co 0.13 0.91 -2.01; Co 1.00 1.99 0.16; Ti 0.44 0.11 2.27; Co 2.34 -0.03 -0.66; Si -1.19 -2.13 -0.67; Si -1.18 2.23 -0.59; Si 1.04 -1.30 -2.08; Ti -2.55 0.08 2.11; Co -1.14 -1.25 -2.93; Ti -1.06 -2.59 2.13; N -1.06 -0.80 3.28; Si -2.02 0.91 -2.88; Ti -1.07 2.79 2.13; Si 2.37 0.90 -2.80; Si 1.02 3.07 -1.96; Co -3.22 -2.12 0.15; Si 3.21 -2.13 -0.12; N 0.38 1.90 3.36; Co -3.28 2.10 0.17; Ti 1.86 -2.60 2.25; Si 3.23 2.18 -0.34; N 1.87 -0.83 3.35; Ti 3.29 0.13 2.18; Co 0.16 -3.43 -1.97; Ti 1.82 2.81 2.20; Si -4.15 -0.02 0.04; Si -3.41 -1.30 -2.06; Si 0.07 -4.20 0.18; Si 0.18 0.06 -4.23; Si 0.19 4.23 0.23; Co -1.14 3.15 -2.84; Co 3.24 -1.24 -2.90; N -2.53 1.86 3.35; Ti -1.09 0.96 4.54; Co 1.04 2.21 -4.13; Co -4.27 0.96 -1.99; Co 1.05 -2.19 -4.17; N 0.39 -3.43 3.41; Co -2.05 4.35 -0.58; Ti 0.38 -1.68 4.56; Co -2.08 -4.37 -0.67; Si -2.04 -3.49 -2.80; Co 2.35 4.33 -0.55; Co 2.32 -4.36 -0.46; Si -3.39 3.09 -1.97; Si 2.37 -3.48 -2.73; Ti 1.85 0.97 4.57; N 3.29 1.86 3.35; N -4.00 -0.76 3.34; Co 3.23 3.14 -2.83; Ti -4.00 2.79 2.30; N -2.53 -3.42 3.36; Ti -2.51 -1.65 4.53; Co -2.08 0.02 -5.09; Co 2.31 0.02 -5.07; Si -1.21 -2.13 -5.04; Si -1.20 2.27 -5.00; Co 0.11 5.32 -1.83; N -1.08 4.47 3.43; Ti 0.42 -5.24 2.38; Co -3.35 -2.18 -4.16; Co -3.35 2.23 -4.13; N 0.38 0.09 5.81; Ti 4.73 -2.57 2.28; Ti 0.38 3.60 4.62; N 3.30 -3.46 3.42; Ti 3.30 -1.65 4.60; Co 4.47 -3.40 -1.87; Ti 0.38 5.42 2.39; N 1.85 4.52 3.42; Si -4.22 0.07 -4.22; Si 0.17 -4.32 -4.16; Si -4.19 4.36 0.22; Si 1.02 -5.66 -1.90; Si 0.17 4.46 -4.12; Ti -3.99 0.96 4.54; Ti -2.54 -5.17 2.21; Si -2.02 5.30 -2.70; Si 4.61 -4.29 0.24; Si 3.18 -2.12 -5.02; Ti -2.54 5.34 2.24; N -2.53 0.09 5.80; Si 3.18 2.26 -4.98; Ti -2.52 3.59 4.62; Si 2.36 5.28 -2.69; Co -1.13 -5.62 -2.80; Ti -1.08 -4.28 4.62; Co 0.11 0.93 -6.35; N -1.07 -2.54 5.83; N -1.07 2.71 5.85; Co 0.97 -6.49 0.31; Ti 3.31 -5.25 2.20; Ti 1.86 -4.30 4.63; Si -1.19 -6.50 -0.36; Si 0.98 -1.30 -6.41; N 1.85 -2.54 5.83; Co 1.05 6.54 0.31; Si -1.19 6.54 -0.18; N 3.31 0.11 5.82; N 1.85 2.72 5.85; N -3.99 4.51 3.45; Co -2.09 -4.36 -5.02; Co -2.08 4.41 -4.99; N -1.08 -6.04 3.41; Co 2.31 -4.36 -5.02; Co 2.30 4.41 -4.99; Co 3.24 -5.61 -2.79; Co -4.26 5.33 -1.87; Si 0.99 3.08 -6.36; Ti -1.05 -0.80 7.07; Co 0.10 -3.45 -6.32; N 1.87 -6.08 3.47; Ti 0.38 1.83 7.10; Ti 1.84 -0.77 7.07; Si -3.40 -1.30 -6.42; Si -4.22 4.47 -4.12; Co -1.16 -1.25 -7.29; Si 4.54 -4.31 -4.14; Si -2.02 0.88 -7.23; N -4.00 2.72 5.86; Si 2.35 0.87 -7.22; Co -4.27 0.94 -6.35; Ti -2.53 1.85 7.09; Co 1.04 -6.55 -4.06; Si -3.39 3.08 -6.35; N 0.38 -5.18 5.89; Ti -1.08 6.24 4.67; Ti 0.38 -3.43 7.10; Ti 4.78 -4.29 4.61; Co -1.16 3.12 -7.21; N 4.79 -2.53 5.83; N 0.40 5.34 5.90; Ti -5.45 5.38 2.21; Ti 1.88 6.24 4.64; Ti -5.47 3.60 4.61; Si 5.35 -5.69 -1.91; Ti 3.32 1.84 7.09; Co 3.23 -1.25 -7.28; Ti -4.00 -0.80 7.03; Co 0.11 5.32 -6.27; N -2.52 -5.18 5.88; Si -1.21 -6.50 -4.93; Si -2.05 -3.49 -7.20; Ti -2.53 -3.41 7.09; Si 2.36 -3.48 -7.18; N -2.53 5.33 5.89; N 4.78 -6.00 3.45; N -1.07 0.92 8.29; Co 3.21 3.11 -7.20; N 0.38 -1.67 8.31; Co 4.50 -3.45 -6.32; Ti -1.07 4.46 7.14; N 3.32 -5.17 5.88; N 1.85 0.93 8.26; Ti 3.33 -3.42 7.08; Si 0.98 -5.68 -6.31; Ti 1.86 4.48 7.16; Si 0.16 0.06 -8.65; Ti -4.01 6.21 4.64; Si 3.18 -6.50 -4.93; N -2.52 -1.71 8.26; Co 1.03 2.20 -8.51; Co 1.05 -2.18 -8.54; N 3.34 -1.63 8.24; Si -2.02 5.28 -7.11; N 0.38 3.58 8.36; Si 2.34 5.27 -7.12; Co -1.17 -5.62 -7.18; N -4.00 0.97 8.28; Co -4.28 5.32 -6.26; Ti -4.00 4.48 7.16; Co -3.34 2.20 -8.51; N -2.54 3.53 8.34; Co 5.42 -6.55 -4.05; Co -3.35 -2.19 -8.56; N -1.06 -4.29 8.36; Ti -1.05 -6.06 7.18; Ti 0.40 0.05 9.49; Ti 1.85 -6.03 7.15; N 1.86 -4.29 8.31; Si 0.14 -4.31 -8.54; Si 0.16 4.45 -8.55; N -5.45 5.34 5.90; Ti -2.54 0.03 9.32; Co 3.23 -5.62 -7.19; Si -1.18 2.28 -9.39; Si -1.24 -2.11 -9.43; Co -2.10 0.02 -9.52; Co 2.30 0.01 -9.48; Si 4.55 0.05 -8.65; Ti 1.89 -2.47 9.34; Ti -1.07 -2.55 9.52; Ti -1.10 2.62 9.51; Ti 1.85 2.66 9.41; Ti 3.31 0.11 9.48; Si 5.36 -5.68 -6.33; Si 3.17 2.26 -9.37; Si 3.20 -2.14 -9.44; Si -4.23 4.43 -8.46; N 4.78 -4.24 8.29; N -1.04 6.27 8.35; Ti 4.77 -6.06 7.11; Co -2.08 4.41 -9.31; Co 2.27 4.37 -9.35; N 1.85 6.20 8.38; N -5.44 3.58 8.35; Co 2.33 -4.36 -9.38; Co -2.12 -4.40 -9.47; Si 4.54 -4.32 -8.63; Co 1.04 -6.55 -8.41; Ti -3.99 2.66 9.58; Co 0.14 1.01 -10.79; Ti 0.42 -5.15 9.59; Ti 0.37 5.30 9.53; Ti 4.78 -2.45 9.50; Ti -2.56 -5.14 9.43; Ti -2.47 5.31 9.38; Si 0.98 -1.30 -10.98; N -3.98 6.23 8.41; Co 0.09 -3.44 -10.66; Ti 3.33 -5.12 9.46; Si -1.25 -6.50 -9.27; Si 1.01 3.16 -10.99; Co -1.88 -1.09 11.40; Co -4.26 1.01 -10.77; Si 1.64 1.11 11.49; Co 2.40 -1.19 11.41; Si -3.38 3.15 -10.77; Si -3.40 -1.19 -11.19; Si 3.20 -6.52 -9.30; Si -2.75 1.23 11.48; Co 0.13 5.37 -10.71; Co 5.41 -6.56 -8.45; Co -1.19 3.34 -11.53; Si 0.98 -5.69 -10.67; Si 2.21 -3.57 -11.51; Co 4.49 -3.43 -10.89; Si -2.71 -3.41 11.47; Ti -5.45 5.35 9.62; Co 3.27 3.26 -11.52; Co -4.31 5.34 -10.49; Si -2.24 5.37 -11.35; Si 2.39 5.37 -11.38; Co -1.04 -5.68 -11.49; Co 3.08 -5.72 -11.50; Si 5.38 -5.66 -11.20"}, "notes_on_the_results": {"doubts": ["r²SCAN gives CoSi moments here that are probably that functional's error, and which have moved its values at such interfaces by up to about 30%. So the other methods are the better guide.", "In r²SCAN, at the interface, the cell without the guest is magnetic, which may be an artefact."]}, "run_times": ["relaxations with the learned potential PET-MAD, which propose the guest's sites, 2 runs (128 to 249 atoms): 71 to 575 s each on 16 vCPUs (AMD EPYC).", "r²SCAN relaxation, 2 runs (128 atoms): 131 to 190 s each on 8 vCPUs (AMD EPYC, Intel Xeon).", "r²SCAN single point, with a search for lower electronic states, in the DFT code, 9 runs (128 to 249 atoms): 31 to 314 s each on one H200.", "PBEsol stresses of the perfect crystal, for its lattice, in the DFT code (8 atoms): 11 s on 16 vCPUs (AMD EPYC).", "PBEsol single point, with a search for lower electronic states, in the DFT code (128 atoms): 238 s on 16 vCPUs (AMD EPYC).", "PBEsol single point, with a search for lower electronic states, in the DFT code, 2 runs (128 to 249 atoms): 21 to 29 s each on one H200.", "RPBE stresses of the perfect crystal, for its lattice, in the DFT code (8 atoms): 11 s on 16 vCPUs (AMD EPYC).", "RPBE single point, with a search for lower electronic states, in the DFT code (128 atoms): 378 s on 16 vCPUs (Intel Xeon).", "RPBE single point, with a search for lower electronic states, in the DFT code, 2 runs (128 to 249 atoms): 24 to 48 s each on one H100.", "r²SCAN relaxation (249 atoms): 16 s on one H200.", "r²SCAN relaxation, 9 runs (249 atoms): 167 to 347 s each on 16 vCPUs (AMD EPYC, Intel Xeon).", "r²SCAN single point, with a search for lower electronic states, in the DFT code, in which at least one calculation stopped for want of memory, 6 runs (249 atoms): 1,478 to 3,288 s each on 32 vCPUs (AMD EPYC, Intel Xeon).", "r²SCAN single point, with a search for lower electronic states, in the DFT code (249 atoms): 541 s on one H100.", "r²SCAN single point, with a search for lower electronic states, in the DFT code (249 atoms): 2,845 s on 32 vCPUs (AMD EPYC).", "PBEsol single point, with a search for lower electronic states, in the DFT code (249 atoms): 32 s on one H100.", "RPBE single point, with a search for lower electronic states, in the DFT code (249 atoms): 40 s on one H200."]}